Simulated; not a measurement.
{"formula": "Tl2AgScCl6", "space_group": "R-3", "property": "orbital make-up of the electronic states", "method": {"name": "r²SCAN+rVV10, with Löwdin's projections of the states", "program": "our DFT code", "known_error": "In our tests on 61 crystals, our DFT code and VASP agreed within 0.05 eV on a centre and 1 point on a share nine times in ten, but another choice of orbitals often changes a share by 10 to 60% of itself, and typically moves a centre by 0.1 eV, or by 0.3 for an early metal's d and 0.7 for a metal's p."}, "notes": ["Our DFT code projects the states on free atoms' orbitals, made orthogonal by Löwdin's method, and our own script averages over energy, so counts and shares are approximate.", "A shell's centre is the mean energy of the middle 80% of its filled states, over all its element's atoms, and its marks are the means around their 10% and 90% points. Its count includes its share of the bonds, so a formally empty shell has one too.", "Energies are from the valence-band top, and states are counted down to −12 eV, or −17 for Tl 6s, Tl 6p, Sc 3d and Cl 3p. A shell may have gaps between its marks, so its centre is a mean and needn't be a level. Weight in a distant band can pull a mark far out, and the centre too.", "The shares of the highest filled and the lowest empty state are means over any states that are degenerate with them. Those within 0.3 eV can differ, since a flatter band nearby can outweigh that state.", "The rest of the states lies in shells that aren't named, such as most elements' outer s, or in no orbital, as between the atoms. Most metals' empty p shells aren't projected on, so their neighbours' counts and shares take in part of that weight.", "The d shell of Sc is wide enough to take in part of the neighbours' states, so its weight in the filled states can be too high.", "These states are calculated without spin–orbit coupling, which would split Tl 6p.", "The remaining notes are on the crystal's structure and ground state.", "r²SCAN+rVV10 puts Cu's and Ag's filled d levels too high, so such a compound's gap is typically 1 to 2 eV too narrow, and can close.", "With spin–orbit coupling a gap in r²SCAN+rVV10 is usually too narrow, so it needn't be nearer the real one than the gap without."], "structure": {"cell": {"a": 7.311, "c": 16.948}, "sites": [["Tl", "6c", 0, 0, 0.2483], ["Ag", "3a", 0, 0, 0], ["Sc", "3b", 0, 0, 0.5], ["Cl", "18f", 0.0204, 0.4452, 0.25]], "relaxed_in": "r²SCAN+rVV10", "starting_structure": "a calculated one from the Open Quantum Materials Database"}, "values": {"filled_shells": {"Tl 6s": {"electrons_per_atom": 2.0, "centre_eV": -3.28, "lower_mark_eV": -4.6, "upper_mark_eV": -0.8}, "Tl 6p": {"electrons_per_atom": 0.7, "centre_eV": null, "lower_mark_eV": null, "upper_mark_eV": -1.5}, "Ag 4d": {"electrons_per_atom": 9.9, "centre_eV": -1.51, "lower_mark_eV": -3.4, "upper_mark_eV": -0.2}, "Sc 3d": {"electrons_per_atom": 1.5, "centre_eV": null, "lower_mark_eV": null, "upper_mark_eV": -0.9}, "Cl 3p": {"electrons_per_atom": 5.5, "centre_eV": -2.31, "lower_mark_eV": -3.9, "upper_mark_eV": -0.9}}, "shares_within_0.3_eV_of_the_valence_band_top_percent": {"Ag 4d": 52, "Cl 3p": 42, "Sc 3d": 2, "Tl 6s": 1, "the rest": 3}, "shares_within_0.3_eV_of_the_conduction_band_bottom_percent": {"Sc 3d": 83, "Cl 3p": 7, "Tl 6p": 5, "the rest": 4}, "shares_of_the_highest_filled_state_percent": {"Ag 4d": 51, "Cl 3p": 47, "the rest": 2}, "shares_of_the_lowest_empty_state_percent": {"Sc 3d": 65, "Tl 6p": 23, "Cl 3p": 7, "the rest": 4}}, "ground_state": {"method": "r²SCAN+rVV10", "program": "our DFT code", "energy_above_hull_meV_per_atom": 5, "magnetic_order": "none"}, "notes_on_the_results": {"notes": ["Part of Tl 6p lies far down, among the s bands, which pull its lower mark down to −14.6 eV, and can pull its centre too, which comes out at −5.08 eV, so neither is given as a value.", "Part of Sc 3d lies far down, among the s bands, which pull its lower mark down to −11.6 eV, and can pull its centre too, which comes out at −3.41 eV, so neither is given as a value.", "The remaining notes are on the crystal's structure and ground state.", "The crystal lies 5 meV per atom above another structure of this formula, one from Alexandria in space group P2_1/c."]}, "run_times": {"this_property": ["Our DFT code, r²SCAN+rVV10 single point with density of states (10 atoms, 5×5×5 k-mesh, 10×10×10 k-mesh for the density of states): 37 s on 16 vCPUs (Intel Xeon)."]}}